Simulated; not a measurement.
{"formula": "CoCu2", "space_group": "Cmcm", "property": "plasma frequency and Fermi velocity", "method": {"name": "r²SCAN", "program": "The DFT code and BoltzTraP2 26.3.1", "known_error": "In our tests on 28 metals, its plasma frequencies missed the measured ones by 13% in the median and were mostly too high, most of all in the magnets Fe and FeSn, at 1.7 and 2.6 times the measured."}, "notes": ["BoltzTraP2 interpolated the bands from 12765 irreducible k-points. The sums over the Fermi surface are at 300 K, without spin–orbit coupling. The plasma frequency is Drude's, unscreened. All electrons are taken to have one mean free path λ, which isn't calculated. Correlations that make electrons heavier are left out.", "These are the figures of the magnetic order that is given, and can change much with that order.", "The remaining notes are on the crystal's structure and ground state.", "r²SCAN puts the magnetic metals Cr, Fe and Co too low in energy beside many of their compounds, so one that has been made can seem unstable, most of all where that element is among its competing phases.", "r²SCAN can give a metal moments that are too large, or that the real one lacks, and can choose the wrong order."], "structure": {"cell": {"a": 2.498, "b": 13.198, "c": 4.112}, "sites": [["Co", "4c", 0, 0.2283, 0.25], ["Cu", "4c", 0, 0.5588, 0.25], ["Cu", "4c", 0, 0.8922, 0.25]], "relaxed_in": "r²SCAN", "starting_structure": "a calculated one from the Alexandria database"}, "values": {"plasma_frequency_eV": 5.08, "rms_fermi_velocity_1e5_m_per_s": 4.83, "resistivity_times_mean_free_path_1e-16_ohm_m2": 10.1, "lowest_plasma_frequency_eV": 3.54, "highest_plasma_frequency_eV": 6.24, "resistivity_times_mean_free_path_along_best_axis_1e-16_ohm_m2": 7.1, "resistivity_times_mean_free_path_along_worst_axis_1e-16_ohm_m2": 18.0}, "ground_state": {"method": "r²SCAN", "program": "dft", "energy_above_hull_meV_per_atom": 107, "magnetic_order": "antiferromagnetic"}, "notes_on_the_results": {"notes": ["The plasma frequency is 6.24 eV along a, 5.11 along c and 3.54 along b, with a root mean square of 5.08. On their own k-mesh, these sums have 0.48 states per eV and atom at the Fermi level.", "The resistivity times λ is 7.10 × 10⁻¹⁶ Ω m² along a, 9.89 along c and 18.0 along b, with a harmonic mean of 10.1."]}, "run_times": {"this_property": ["r²SCAN single point with band energies, 71 runs (12 atoms, 640 k-points, spin-polarised): from 21 s (bands at 221 k-points) to 2.5 min (bands at 319 k-points) on 16 vCPUs, summing to 73 min.", "BoltzTraP2, band interpolation and Boltzmann transport, 4 runs (12 atoms, 24 bands): from 10 s (120 irreducible k-points) to 42 s (1,748 irreducible k-points) on 4 vCPUs (AMD EPYC), summing to 83 s.", "BoltzTraP2, band interpolation and Boltzmann transport, 2 runs (12 atoms, 24 bands): 86 s (4,732 irreducible k-points) and 11 min (12,765 irreducible k-points) on 32 vCPUs.", "Together these used 26 vCPU-hours."]}}